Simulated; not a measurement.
{"formula": "AgPSe4", "space_group": "P-1", "property": "effective masses", "method": {"name": "r²SCAN+rVV10 without spin–orbit coupling or phonons, as the bare bands' conductivity masses, averaged over each edge's carriers at 300 K", "program": "The DFT code and BoltzTraP2 26.3.1"}, "notes": ["A carrier's mass is the harmonic mean over directions.", "The distance to the next band is the least at one k-point, among the states within 0.1 eV of the edge.", "Coordinates of k are in the reciprocal axes of the conventional cell.", "The remaining notes are on the crystal's structure and ground state.", "r²SCAN+rVV10 puts Cu's and Ag's filled d levels too high, so such a compound's gap is typically 0.6 to 1.1 eV too narrow, and can close."], "caution": "Some of these results are doubtful; see the notes after them.", "values": {"electron_mass_mₑ": 0.94, "electron_masses_by_direction_mₑ": {"at 4° from c": 0.43, "at 19° from the normal to the bc plane": 1.6, "at 19° from b": 4.2}, "electron_density_of_states_mass_mₑ": 2.2, "effective_density_of_conduction_states_at_300_K_per_cm3": 8.5e+19, "conduction_bottom_at": "near k = (0.37, 0.02, 0.03)", "distance_to_the_next_conduction_band_eV": 0.09, "hole_mass_mₑ": 2.0, "hole_masses_by_direction_mₑ": {"at 16° from the normal to the ac plane": 1.1, "at 17° from a": 2.6, "at 20° from [101]": 4.2}, "hole_density_of_states_mass_mₑ": 3.7, "effective_density_of_valence_states_at_300_K_per_cm3": 1.8e+20, "valence_top_at": "near k = (0.33, −0.08, 0.38)", "distance_to_the_next_valence_band_eV": 0.23}, "structure": {"cell": {"a": 6.022, "b": 7.312, "c": 7.989, "alpha": 83.17, "beta": 97.42, "gamma": 80.21}, "sites": [["Ag", "1a", 0, 0, 0], ["Ag", "1h", 0.5, 0.5, 0.5], ["P", "2i", 0.1923, 0.7221, 0.7357], ["Se", "2i", 0.1236, 0.258, 0.1513], ["Se", "2i", 0.1448, 0.7465, 0.4561], ["Se", "2i", 0.3304, 0.9557, 0.8384], ["Se", "2i", 0.4305, 0.4494, 0.8032]], "relaxed_in": "r²SCAN+rVV10", "starting_structure": "a calculated one from the Alexandria database"}, "ground_state": {"method": "r²SCAN+rVV10", "program": "dft", "energy_above_hull_meV_per_atom": 83, "magnetic_order": "none"}, "notes_on_the_results": {"notes": ["HSE06 puts the valence top at Γ, so the holes' masses may differ from these.", "The gap of these bands, 0.59 eV, is well under HSE06's with spin–orbit coupling, 1.03, so their edges may be other states than the real ones, or have other shapes.", "The remaining notes are on the crystal's structure and ground state.", "The crystal's relaxation moved far from the starting structure."], "on_the_method": {"known_error": "These bands' gap is far from HSE06's, which our tests don't cover, and a light band's mass can then be off by a factor of two or more."}}, "run_times": {"this_property": ["r²SCAN+rVV10 single point with band energies, 6 runs (12 atoms, 72 k-points): from 11 s (bands at 2 k-points) to 28 s (bands at 320 k-points) on 16 vCPUs (AMD EPYC), summing to 2.1 min.", "BoltzTraP2, band interpolation and Boltzmann transport (12 atoms, 5 bands, 601 irreducible k-points): 11 s on 4 vCPUs (AMD EPYC).", "Together these used 34 vCPU-minutes."]}}